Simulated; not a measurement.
{"formula": "YZrZn2", "space_group": "P4/mmm", "property": "magnetic ground state among collinear orders", "method": {"name": "r²SCAN", "program": "dft", "known_error": "On metals with no moment on V to Ni or in an f shell in our tests, it told rightly whether a magnet has a net moment or is an antiferromagnet in 4 of 7, gave moments to 7 of 18 that have no magnetic order, and made weak magnets' moments several times too large. Its competing phases and elements may have used any of our builds. Put on one zero, their energies agreed within 0.13 meV per atom in nine of ten, but about one magnetic run in fifty ended in another state."}, "notes": ["The moments are spins alone, and a site's is that within a sphere whose radius is about 0.4 of its atom's shortest bond."], "caution": "Some of these results are doubtful; see the notes after them.", "structure": {"cell": {"a": 3.438, "c": 6.879}, "sites": [["Y", "1a", 0, 0, 0], ["Zr", "1b", 0, 0, 0.5], ["Zn", "2h", 0.5, 0.5, 0.274]], "relaxed_in": "r²SCAN", "starting_structure": "a calculated one from the Alexandria database"}, "values": {"magnetic_order": "antiferromagnetic", "kind_of_order_is_decided_in_this_method": false, "net_moment_μB_per_formula_unit": 0.0, "site_moments_μB": {"Y": [0.1, -0.1], "Zr": [0.19, -0.19]}, "list_of_orders": [{"order": "the ground state's order (spins opposed in half of the Zr–Zr pairs at 3.43 Å)", "energy_meV_per_magnetic_atom": -1.1}, {"order": "parallel spins (0.1 μB on Zr)", "energy_meV_per_magnetic_atom": 0}, {"order": "no moments", "energy_meV_per_magnetic_atom": 1.2}]}, "ground_state": {"method": "r²SCAN", "program": "dft", "energy_above_hull_meV_per_atom": 31}, "notes_on_the_results": {"notes": ["By their coarse meshes of k-points, the list's energies can be several meV off.", "The magnetic order is undecided, since the lowest states are too close to rank with confidence. The values are for one of them. Spins are opposed in half of the Y–Y pairs at 3.44 Å and in half of the Zr–Zr pairs at 3.44 Å. The spins form alternating (100) layers, 3.4 Å apart. DFT often gives a metal weak moments that the real one lacks, so this one's may not be real.", "This is the lowest state found from nine collinear starts. The list's distances and energies, per Y or Zr atom, are from rougher runs with fewer k-points, on the structure relaxed from parallel spins. With the two compared states relaxed and with the full k-points, this state lies 0.6 meV per Y or Zr atom below parallel spins.", "In its magnetic order, a distortion strains the crystal by up to 0.2%, which is averaged out in the structure that is given."]}}